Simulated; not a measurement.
{"formula": "GaV4Se8", "space_group": "F-43m", "property": "an insulator's band gap by Slater's half-occupation idea, a semilocal stand-in for GW", "method": {"name": "the DFT-1/2 method, starting from the crystal as relaxed in r²SCAN", "program": "VASP 6.6.1; Quantum ESPRESSO 7.5 for the free atoms' tabulated potentials", "run_in": "PBEsol-1/2", "in_general": "Ferreira, Marques and Teles's method (2008) adds to PBEsol the change in an atom's potential on losing half an electron, cut off to give the widest gap. It is self-consistent, without spin–orbit coupling. Against Tran and Blaha's measured gaps (2017), ours average 0.3 eV too wide for 32 semiconductors (at worst 1.0), and too narrow for five wide-gap oxides (0.5), seven wide-gap halides (1.0), and copper(I) oxide and halides (0.9). Quantum ESPRESSO's atomic code gives that change in the potential, and VASP the levels. Our own scripts trim the change, add it to the PAW data, choose the shells and radii, and find the band edges.", "caveats": ["The method is poor for magnets. In our tests the gaps of Fe₂O₃, MnO and NiO lay 0.6, 1.6 and 3.3 eV under the measured ones, Cr₂O₃'s wasn't widened, and CoO's and EuO's stayed closed. Both spins have the same correction here, but Doumont, Tran and Blaha (2019) did little better on the first five with one that depends on the spin. It can also err the other way: ferromagnetic GdN got a least direct gap of 1.9 eV, for a measured optical gap of 0.9 (Trodahl et al., 2007).", "The ground state's runs didn't search the filling of the open d or f shell, so a state of lower energy, perhaps with a gap, may have been missed.", "Its base functional and its rule for d shells were kept here partly because the alternatives overshot measured gaps further, and this crystal may have been among those compared."]}, "notes": ["The method is poor for magnets. In our tests the gaps of Fe₂O₃, MnO and NiO lay 0.6, 1.6 and 3.3 eV under the measured ones, Cr₂O₃'s wasn't widened, and CoO's and EuO's stayed closed. Both spins have the same correction here, but Doumont, Tran and Blaha (2019) did little better on the first five with one that depends on the spin. It can also err the other way: ferromagnetic GdN got a least direct gap of 1.9 eV, for a measured optical gap of 0.9 (Trodahl et al., 2007)."], "caution": "Some of these results are doubtful; see the notes after them.", "values": {"band_gap_in_PBEsol-1/2_in_eV": 0, "excess_of_the_least_direct_gap_over_the_band_gap_in_PBEsol-1/2_in_eV": null}, "structure": {"cell": {"a": 10.202}, "sites": [["Ga", "4a", 0, 0, 0], ["V", "16e", 0.396, 0.396, 0.396], ["Se", "16e", 0.1365, 0.1365, 0.1365], ["Se", "16e", 0.6307, 0.6307, 0.6307]], "relaxed_in": "r²SCAN", "starting_structure": "a measured one from the Crystallography Open Database"}, "notes_on_the_results": {"notes": ["Band gap in PBEsol-1/2, by VASP, on the structure and in the magnetic order that r²SCAN gave: none, as the valence and conduction bands overlap, by at least 0.22 eV. It began from free atoms with the ground state's moments, so a shell that has a choice of orbitals may have filled others than the ground state's.", "In plain PBEsol, the valence top's projection on the atoms' orbitals is 78% V d and 18% Se p. Half an electron was taken from V 3d.", "The radius was scanned on a coarser k-mesh, where plain PBEsol gives no gap, and its bands overlap by at least 0.19 eV. With V 3d's potential cut off at any of 7 radii from 0.49 to 2.36 Å, there is no gap.", "With the correction, the projection is 80% V d and 16% Se p at the valence top, and 94% V d at the conduction bottom. Both edges have much V d in them. The correction lowers all of a shell's orbitals alike, so the method is unreliable for such a gap.", "Band gap in r²SCAN itself, by our DFT code in the ground state: none, or under 0.05 eV, as the valence and conduction bands touch or nearly do.", "Moments within atomic spheres in PBEsol-1/2: V 1.27 μB (r²SCAN has 1.28)."], "on_the_method": {"caveats": ["Band gap in PBEsol-1/2, by VASP, on the structure and in the magnetic order that r²SCAN gave: none, as the valence and conduction bands overlap, by at least 0.22 eV. It began from free atoms with the ground state's moments, so a shell that has a choice of orbitals may have filled others than the ground state's.", "With the correction, the projection is 80% V d and 16% Se p at the valence top, and 94% V d at the conduction bottom. Both edges have much V d in them. The correction lowers all of a shell's orbitals alike, so the method is unreliable for such a gap."]}}, "run_times": {"this_calculation": ["VASP, PBEsol-1/2 ground state and band-edge search, with the coarser runs that choose the correction (13 atoms, 5×5×5 k-mesh, spin-polarised): 53 min on 16 vCPUs (AMD EPYC)."]}}